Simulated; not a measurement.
{"formula": "ZnPtRh2O6", "space_group": "Cmmm", "property": "optical response and colour of a metal", "method": {"name": "r²SCAN", "program": "dft", "known_error": "In our tests on 21 metals, its reflectance near 633 nm missed the measured one by 4 percentage points in the median, but by 19 to 28 in copper, TiN and AuAl₂, and in an earlier test by 38 in VN."}, "notes": ["The spectrum is that of independent particles, without local fields or spin–orbit coupling. The free electrons' damping isn't calculated, but taken as 0.1 eV. The transitions between bands are smeared by 0.1 eV, and their lifetimes, which would smooth peaks and dips, are left out.", "A reflectance is a flat surface's at normal incidence, and the colour is that of its mirror reflection in daylight. They and ε are means over polarisations. The film is free-standing and has that mean ε, and the sunlight is AM1.5G. The sphere is far smaller than the wavelength, and a value for a range is a mean over photon energy. The dip is the lowest clear local minimum from 390 to 750 nm, and its place is only rough.", "These are the figures of the magnetic order that is given, and can change much with that order. The plasma energy and colour can be far off if the moments are false.", "The lowest plasmon is taken as the first energy at which ε₁ rises through zero with an ε₂ under 2, or under 5 if that zero is sharp.", "The remaining notes are on the crystal's structure and ground state.", "Without a U, r²SCAN can turn an insulating oxide or halide with moments into a metal.", "The magnetic orders were compared without spin–orbit coupling, which is strong on Rh, and can change which is lowest.", "r²SCAN can give a metal moments that are too large, or that the real one lacks, and can choose the wrong order."], "caution": "The crystal's structure or ground state is in some doubt; see the notes after the results.", "structure": {"cell": {"a": 7.153, "b": 9.978, "c": 3.093}, "sites": [["Zn", "2a", 0, 0, 0], ["Pt", "2b", 0.5, 0, 0], ["Rh", "4f", 0.25, 0.25, 0.5], ["O", "4j", 0, 0.1482, 0.5], ["O", "8p", 0.1954, 0.3668, 0]], "relaxed_in": "r²SCAN", "starting_structure": "a calculated one, made by putting other elements into a structure from the Materials Project or the Crystallography Open Database and relaxing it with the learned potential PET-OMat"}, "values": {"unscreened_plasma_energy_of_free_electrons_eV": 2.14, "least_unscreened_plasma_energy_over_polarisations_eV": 1.27, "polarisation_of_plasmon_and_onset": "along c", "lowest_plasmon_eV": null, "interband_onset_eV": null, "reflectance_percent": {"450 nm": 32, "550 nm": 29, "633 nm": 22, "650 nm": 21}, "permittivity_at_633_nm": {"ε1": 6.9, "ε2": 2.2}, "dip_in_reflectance": {"wavelength_nm": 720, "reflectance_percent": 19}, "interband_ε2": {"0.5 eV": 25, "0.75 eV": 18, "1 eV": 9.1, "1.25 eV": 4.9, "1.5 eV": 3.4, "2 eV": 2.2, "3 eV": 6.9, "5 eV": 7.6}, "colour_CIELAB": {"L*": 60, "a*": -3, "b*": -6, "C*": 7}, "sunlight_absorbed_by_an_opaque_piece_percent": 68, "daylight_through_a_10_nm_film_percent": 59, "width_of_hyperbolic_range_eV": 0.0, "absorption_of_a_small_sphere_in_water_um2_per_um3": {"400 to 700 nm": 8.9, "700 to 1350 nm": 11}, "mean_interband_ε2_from_800_to_2500_nm": 11}, "ground_state": {"method": "r²SCAN", "program": "dft", "energy_above_hull_meV_per_atom": 47, "magnetic_order": "ferromagnetic", "kind_of_order_is_decided_in_this_method": false}, "notes_on_the_results": {"notes": ["The free electrons' plasma energy is 2.14 eV (1.3 along a, 1.6 along b and 3.1 along c). The plasmon is given for light polarised along c, where the crystal conducts best. That polarisation's ε₁ first rises through zero at 1.51 eV, but with an ε₂ of 5.1 that is too damped to count as a plasmon. That polarisation has no plasmon up to 24 eV.", "Up to 8 eV, the mean ε₂ of the transitions between bands has local peaks of 10 at 4.0 eV and 5.4 at 7.2 eV. For light polarised along c, the ε₂ of the transitions between bands is already over 1 at 0.3 eV, the lowest energy that is looked at, so no onset is given.", "At 633 nm, depending on the polarisation, it reflects 24% along a, 23% along b and 20% along c, a contrast of 3 points by the unrounded values.", "Between 0.5 and 5 eV, a small sphere of it in water absorbs with its most prominent peak at 1.23 eV, where its cross-section for each volume is 15 μm² per μm³ and ε is −3.9 + 6.8i for the polarisation that absorbs most. By 5 eV that cross-section has risen further, to 42. The sphere's plasmon needs ε₁ near −3.5 and a small ε₂.", "From 5.23 eV to 7.30 eV, ε₁ is negative for one polarisation and positive for another, and that is the widest of several such stretches. But to count as hyperbolic it has to be larger in size than ε₂ in both, and no such range is 0.05 eV wide. Within that stretch it comes nearest at 6.12 eV, where ε is −1.3 + 4.5i along a, 0.37 + 5.2i along b and 2.0 + 4.6i along c.", "The remaining notes are on the crystal's structure and ground state.", "The magnetic order is undecided, since the lowest states are too close to rank with confidence."]}, "run_times": {"this_property": ["r²SCAN single point with independent-particle optics (10 atoms, 768 k-points, 52 empty bands, spin-polarised): 36 min on 16 vCPUs (AMD EPYC)."]}}